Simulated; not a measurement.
{"formula": "Cu3MnV4O14", "space_group": "P1", "property": "orbital make-up of the electronic states", "method": {"name": "r²SCAN+U (U = 3 eV on Cu, 1.7 eV on Mn and 1 eV on V), with Löwdin's projections of the states", "program": "our DFT code", "known_error": "In our tests on eleven compounds of Cr to Ni, VASP's U, which acts on other orbitals than our DFT code's, gave the d states 1 to 9 points more of the valence edge, in one made the lowest empty state another band's, and moved the d states' centre up by up to 0.4 eV and the anion's p down by up to 0.6 in the five where those were compared, while another choice of orbitals often changes a share by 10 to 60% of itself."}, "notes": ["Our DFT code projects the states on free atoms' orbitals, made orthogonal by Löwdin's method, and our own script averages over energy, so counts and shares are approximate.", "A shell's centre is the mean energy of the middle 80% of its filled states, over all its element's atoms, and its marks are the means around their 10% and 90% points. Its count includes its share of the bonds, so a formally empty shell has one too.", "What a shell has below the lowest energy that is counted, as in the 2s bands of N, O and F, is left out, so its count can be short.", "Energies are from the valence-band top, and states are counted down to −12 eV. A shell may have gaps between its marks, so its centre is a mean and needn't be a level. Weight in a distant band can pull a mark far out, and the centre too.", "The U lowers the filled states of the shell that it acts on and raises the empty ones, so these figures depend on its size.", "The shares of the highest filled and the lowest empty state are means over any states that are degenerate with them. Those within 0.3 eV can differ, since a flatter band nearby can outweigh that state.", "The rest of the states lies in shells that aren't named, such as most elements' outer s, or in no orbital, as between the atoms. Most metals' empty p shells aren't projected on, so their neighbours' counts and shares take in part of that weight.", "The remaining notes are on the crystal's structure and ground state.", "In our tests on ten oxides and oxychlorides of divalent Cu, the gap in r²SCAN with a U missed measured ones by 0.4 eV on average, and was from 1.0 too narrow to 0.4 too wide.", "r²SCAN+U can choose the wrong magnetic order, or give one to a crystal that really has none.", "Where Cu is beyond divalent, the gap and the moments can be false: r²SCAN with a U gave both to LaCuO₃, whose films are paramagnetic metals (Wang et al., arXiv:2504.07369, 2025)."], "caution": "The crystal's structure or ground state is in some doubt; see the notes after the results.", "values": {"filled_shells": {"Cu 3d": {"electrons_per_atom": 9.1, "centre_eV": -4.28, "lower_mark_eV": -6.4, "upper_mark_eV": -2.2}, "Mn 3d": {"electrons_per_atom": 5.1, "centre_eV": -2.64, "lower_mark_eV": -5.3, "upper_mark_eV": -0.5}, "V 3d": {"electrons_per_atom": 2.9, "centre_eV": -4.54, "lower_mark_eV": -6.0, "upper_mark_eV": -2.4}, "O 2p": {"electrons_per_atom": 4.9, "centre_eV": -3.76, "lower_mark_eV": -5.9, "upper_mark_eV": -1.7}}, "shares_within_0.3_eV_of_the_valence_band_top_percent": {"Mn 3d": 47, "O 2p": 28, "V 3d": 15, "Cu 3d": 4, "the rest": 5}, "shares_within_0.3_eV_of_the_conduction_band_bottom_percent": {"Cu 3d": 56, "V 3d": 25, "O 2p": 12, "Mn 3d": 1, "the rest": 6}, "shares_of_the_highest_filled_state_percent": {"Mn 3d": 51, "O 2p": 33, "V 3d": 11, "Cu 3d": 1, "the rest": 5}, "shares_of_the_lowest_empty_state_percent": {"Cu 3d": 53, "V 3d": 32, "O 2p": 9, "Mn 3d": 1, "the rest": 6}, "other_spins_edge_below_the_valence_band_top_eV": 1.11, "other_spins_edge_above_the_conduction_band_bottom_eV": 1.15, "top_and_bottom_have_opposite_spins": false}, "structure": {"cell": {"a": 5.548, "b": 5.643, "c": 10.151, "alpha": 104.3, "beta": 103.63, "gamma": 93.18}, "sites": [["Cu", "1a", 0, 0, 0], ["Cu", "1a", 0.1449, 0.8456, 0.4999], ["Cu", "1a", 0.6186, 0.6078, 0.5286], ["Mn", "1a", 0.7817, 0.4915, 0.0347], ["V", "1a", 0.3731, 0.7694, 0.2257], ["V", "1a", 0.3742, 0.6793, 0.7988], ["V", "1a", 0.8467, 0.2271, 0.3051], ["V", "1a", 0.9318, 0.2245, 0.7242], ["O", "1a", 0.048, 0.076, 0.391], ["O", "1a", 0.0819, 0.7708, 0.1189], ["O", "1a", 0.1968, 0.8642, 0.8754], ["O", "1a", 0.2431, 0.3677, 0.7662], ["O", "1a", 0.3647, 0.7069, 0.3835], ["O", "1a", 0.3888, 0.7374, 0.6398], ["O", "1a", 0.544, 0.0604, 0.2593], ["O", "1a", 0.5129, 0.5556, 0.1395], ["O", "1a", 0.6599, 0.7171, 0.9095], ["O", "1a", 0.7414, 0.3947, 0.6469], ["O", "1a", 0.8418, 0.5121, 0.4087], ["O", "1a", 0.8615, 0.2133, 0.8815], ["O", "1a", 0.9222, 0.248, 0.1516], ["O", "1a", 0.9117, 0.9405, 0.613]], "relaxed_in": "r²SCAN+U (U = 3 eV on Cu, 1.7 eV on Mn and 1 eV on V)", "starting_structure": "a guess, made by putting other elements into another crystal's structure, and relaxing or resizing it with learned potentials"}, "ground_state": {"method": "r²SCAN+U", "program": "our DFT code", "energy_above_hull_meV_per_atom": 5, "magnetic_order": "ferrimagnetic", "kind_of_order_is_decided_in_this_method": false}, "notes_on_the_results": {"notes": ["The remaining notes are on the crystal's structure and ground state.", "The magnetic order is undecided, since the lowest states are too close to rank with confidence.", "The gap depends on the order: in r²SCAN+U and on the same k-points, another state, with opposed spins and no net moment, has a gap that is 0.06 eV wider.", "The electrons with a U may settle in several states, and this is the lowest that a search found in this cell."]}, "run_times": {"this_property": ["Our DFT code, r²SCAN+U single point with density of states (22 atoms, 108 k-points, 660-point k-mesh for the density of states, spin-polarised): 9.9 min on 16 vCPUs (AMD EPYC)."]}}